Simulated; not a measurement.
{"formula": "BaIrAsF", "space_group": "P4/nmm", "property": "orbital make-up of the electronic states", "method": {"name": "r²SCAN, with Löwdin's projections of the states", "program": "our DFT code", "known_error": "In our tests on 61 crystals, our DFT code and VASP agreed within 0.05 eV on a centre and 1 point on a share nine times in ten, but another choice of orbitals often changes a share by 10 to 60% of itself, and typically moves a centre by 0.1 eV, or by 0.3 for an early metal's d and 0.7 for a metal's p."}, "notes": ["Our DFT code projects the states on free atoms' orbitals, made orthogonal by Löwdin's method, and our own script averages over energy, so counts and shares are approximate.", "A shell's centre is the mean energy of the middle 80% of its filled states, over all its element's atoms, and its marks are the means around their 10% and 90% points. Its count includes its share of the bonds, so a formally empty shell has one too.", "What a shell has below the lowest energy that is counted, as in the 2s bands of N, O and F, is left out, so its count can be short.", "Energies are from the Fermi level, and states are counted down to −12 eV, or −17 for Ba 5p and As 4s. A shell may have gaps between its marks, so its centre is a mean and needn't be a level. Weight in a distant band can pull a mark far out, and the centre too.", "Densities of states are of both spins, and are converged to about 5%, except beside narrow peaks and in dips. Those at the Fermi level are averaged over about 0.1 eV, so beside a steep edge they take in its tail.", "The rest of the states lies in shells that aren't named, such as most elements' outer s, or in no orbital, as between the atoms. Most metals' empty p shells aren't projected on, so their neighbours' counts and shares take in part of that weight.", "The empty d shell of Ba is projected on for the shares, and not for the counts.", "The d shell of Ba is wide enough to take in part of the neighbours' states, so its weight at the Fermi level can be too high.", "These states are calculated without spin–orbit coupling, which would split Ba 5p and Ir 5d."], "values": {"filled_shells": {"Ba 5p": {"electrons_per_atom": 5.9, "centre_eV": -13.98, "lower_mark_eV": -14.4, "upper_mark_eV": -12.4}, "Ir 5d": {"electrons_per_atom": 7.9, "centre_eV": -3.67, "lower_mark_eV": -6.0, "upper_mark_eV": -1.8}, "As 4s": {"electrons_per_atom": 1.7, "centre_eV": -12.35, "lower_mark_eV": -14.1, "upper_mark_eV": -6.6}, "As 4p": {"electrons_per_atom": 3.7, "centre_eV": -4.72, "lower_mark_eV": -6.8, "upper_mark_eV": -1.5}, "F 2p": {"electrons_per_atom": 5.6, "centre_eV": -6.56, "lower_mark_eV": -7.0, "upper_mark_eV": -6.0}}, "states_at_the_fermi_level_per_eV_per_atom": 0.33, "mean_states_per_eV_per_atom_in_ranges_from_the_fermi_level": {"−1.5 to 0 eV": 0.18, "−0.3 to 0 eV": 0.27, "0 to 0.3 eV": 0.49, "0 to 1.5 eV": 0.47}, "shares_at_the_fermi_level_percent": {"Ir 5d": 33, "As 4p": 28, "Ba 5d": 23, "F 2p": 1, "As 4s": 1, "the rest": 13}, "states_at_the_fermi_level_per_eV_per_atom_of_its_element": {"Ba 5d": 0.29, "Ir 5d": 0.43, "As 4s": 0.015, "As 4p": 0.37, "F 2p": 0.017}}, "structure": {"origin_choice": 2, "cell": {"a": 4.128, "c": 9.553}, "sites": [["Ba", "2c", 0.25, 0.25, 0.3315], ["Ir", "2a", 0.75, 0.25, 0], ["As", "2c", 0.25, 0.25, 0.8572], ["F", "2b", 0.75, 0.25, 0.5]], "relaxed_in": "r²SCAN", "starting_structure": "a calculated one from the Alexandria database"}, "ground_state": {"method": "r²SCAN", "program": "our DFT code", "energy_above_hull_meV_per_atom": 0, "magnetic_order": "none"}, "notes_on_the_results": {"notes": ["Within 1.5 eV of the Fermi level the density of states, per eV and atom and averaged over about 0.1 eV, is highest (0.63) at +0.60 eV. It stays above half of that from −0.03 to +1.23 eV. Within 1.5 eV of the Fermi level it is lowest (0.12) at −0.95 eV."]}, "run_times": {"this_property": ["Our DFT code, r²SCAN single point with density of states, 2 runs (8 atoms, 324 k-points, 1,792-point k-mesh for the density of states): 13 to 15 s each on 16 vCPUs (AMD EPYC).", "Of these, the runs added for the analysis of the shells (methods run: r²SCAN) used 3.5 vCPU-minutes.", "Of these, the runs added for the analysis of the Fermi level (methods run: r²SCAN) used 4.0 vCPU-minutes.", "A calculation may also rest on runs that weren't added for it."]}}